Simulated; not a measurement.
{"molecule": "CuCl", "what": "The cross section and rate for the ionisation of copper monochloride by electrons, with its polarisability, in the gas", "formula": "ClCu", "about": "Each species is calculated as one molecule in vacuum, in its lowest form found. Molecules are chosen to fill series, and some have never been made.", "series": ["The ions of MCl, in the gas", "The ions of CuX, in the gas"], "method": {"structure": "The lowest form found of the neutral, a singlet, from starts that the learned potential OrbMol-v2 proposed. It was relaxed in ωB97X-D3(BJ), in PySCF.", "cross_section": "The binary-encounter-Bethe (BEB) model of Kim and Rudd (Phys. Rev. A 50, 3954), a formula with no fitted constant, on the binding and kinetic energies of Hartree–Fock orbitals from PySCF 2.15.1. Those are in def2-TZVP. The level with the largest share (89%) of the orbital that ωB97X-D3(BJ)'s ion lacks is moved to ωB97M-V's vertical ionisation energy, as is any that lies above that, and the others keep Hartree–Fock's energies, which are often too deep. The rates depend strongly on those levels, so they're rougher than the peak. It's the total over all the ions that a collision gives, but leaves out excitation followed by autoionisation. Orbitals of like energies are listed together. Atoms beyond Ne have that basis uncontracted, and SBKJC core potentials, after Huo and Kim (Chem. Phys. Lett. 319, 576). Ionisation from those cores is left out.", "on_G₀W₀'s_levels": "The same sum, on ωB97X-D3(BJ)'s orbitals in that basis, with their binding energies from PySCF's G₀W₀ (density-fitted, by analytic continuation), and with no level moved. Each estimates a band of the photoelectron spectrum, without spin–orbit coupling, though beyond about 20 eV a real band often breaks up into satellites. Levels that DFT puts deeper than 40 eV only keep DFT's energies, and are marked so. A level's make-up is Löwdin's, in the free atoms' orbitals.", "dipole_and_polarisability": "ωB97M-V without its VV10 term, in PySCF, with all electrons in x2c-TZVPPall and diffuse functions. The polarisability is the electronic part alone, from the dipole in small static fields."}, "checks_against_measurements": ["On 1 measured peak cross section of a transition metal's compound, BEB on Hartree–Fock's levels is off by 0.30 Å² (2.0%), but that is too few to judge. BEB on G₀W₀'s levels is off by 9.7%.", "The rates, and the cross sections away from the peak, aren't checked.", "On 23 measured first photoelectron bands of transition metals' compounds (mostly closed shells), G₀W₀ is off by a mean of 0.25 eV (2.6%) and at most 0.7 eV, which passes the limit of 5% that was set beforehand. Their deeper levels aren't checked.", "On 16 measured polarisabilities (of hydrides, halides, three metallocenes and OsO4), ωB97M-V is off by a mean of 0.31 Å³ (3.6%), which passes the limit of 6% that was set beforehand, as do its trends. It had no case like this one, so this counts as unchecked."], "vertical_ionisation_energy_eV": {"ωB97M-V": 10.04, "PBE0-D3(BJ)": 9.94, "r²SCAN-D4": 9.82, "B2GP-PLYP-D3(BJ)": 10.12, "CCSD(T)": 10.13}, "Hartree–Fock_orbitals_[binding_eV,kinetic_eV,electrons]": [[10.5, 38.4, 4, "moved to the ionisation energy"], [11.0, 61.9, 2], [14.7, 206.1, 2], [14.7, 247.1, 8], [27.0, 16.1, 2], [93.0, 137.0, 6], [141.6, 72.0, 2]], "BEB_cross_section_Å²": {"12 eV": 0.533, "15 eV": 1.44, "20 eV": 2.89, "30 eV": 4.71, "50 eV": 6.29, "70 eV": 6.72, "100 eV": 6.7, "200 eV": 5.76, "500 eV": 3.77, "1000 eV": 2.43}, "its_peak": {"eV": 82, "Å²": 6.76}, "BEB_rate_coefficient_for_Maxwellian_electrons_m³_per_s": {"kT = 2 eV": {"value": 2.5e-16, "with_the_methods'_highest_and_lowest_ionisation_energies": [2.3e-16, 2.8e-16]}, "kT = 3 eV": {"value": 1.8e-15, "with_the_methods'_highest_and_lowest_ionisation_energies": [1.8e-15, 2e-15]}, "kT = 5 eV": {"value": 1.1e-14, "with_the_methods'_highest_and_lowest_ionisation_energies": [1.1e-14, 1.1e-14]}, "kT = 10 eV": {"value": 5e-14, "with_the_methods'_highest_and_lowest_ionisation_energies": [4.9e-14, 5.2e-14]}}, "on_G₀W₀'s_levels": {"G₀W₀_levels_[binding_eV,kinetic_eV,electrons,make-up]": [[10.0, 86.4, 4, "76% Cl 3p, 23% Cu 3d"], [10.2, 140.7, 2, "48% Cu 3d, 36% Cl 3p"], [11.3, 258.0, 4, "100% Cu 3d"], [11.9, 193.4, 4, "77% Cu 3d, 23% Cl 3p"], [12.5, 123.2, 2, "50% Cl 3p, 46% Cu 3d"], [23.2, 16.1, 2, "93% Cl 3s"], [79.5, 136.8, 6, "100% Cu 3p", "DFT's"], [123.3, 71.8, 2, "100% Cu 3s", "DFT's"]], "BEB_cross_section_Å²": {"12 eV": 0.369, "15 eV": 1.24, "20 eV": 2.49, "30 eV": 4.26, "50 eV": 6.0, "70 eV": 6.65, "100 eV": 6.89, "200 eV": 6.29, "500 eV": 4.31, "1000 eV": 2.81}, "its_peak": {"eV": 104, "Å²": 6.9}, "BEB_rate_coefficient_for_Maxwellian_electrons_m³_per_s": {"kT = 2 eV": 2e-16, "kT = 3 eV": 1.5e-15, "kT = 5 eV": 9.2e-15, "kT = 10 eV": 4.5e-14}, "agreement": "Its first level, at 10.03 eV, is 1% below ωB97M-V's vertical ionisation energy without its spin–orbit shift. Its peak is 2% above that on Hartree–Fock's levels, and its rate at kT = 3 eV is 17% below theirs."}, "in_ωB97M-V": {"dipole_moment_D": 5.22, "mean_polarisability_Å³": 5.59}, "atoms_in_ωB97X-D3(BJ)_Å": "Cu 0.000 0.000 0.000; Cl -1.319 -1.597 -0.231", "run_times": ["ωB97X-D3(BJ) relaxations of a neutral species, with its vibrations, and its single points in four functionals and with spin–orbit coupling, and its ions at that structure, its Hartree–Fock orbitals and its dipole in small fields, in PySCF (2 atoms): 96 s on 4 vCPUs (AMD EPYC).", "ωB97X-D3(BJ) single points of a neutral and its cation, with the neutral's Hartree–Fock orbitals and G0W0 levels, in PySCF (2 atoms): 15 s on 4 vCPUs (AMD EPYC)."]}